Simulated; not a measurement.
{"formula": "LiEuW2O8", "space_group": "P2/c", "property": "magnetic ordering temperature, exchange couplings and magnons", "method": {"name": "r²SCAN+U (U = 5.4 eV on Eu) linear response, with a classical Monte Carlo", "program": "The DFT code and UppASD 6.0.2", "known_error": "Our tests had too few crystals with such spins to give its error."}, "notes": ["These values belong to the calculated collinear order, which may well not be the real one, and another order would have others.", "The spins are turned slightly, with all the electrons free to relax, and the energy is mapped on E = −Σ J e·e over pairs of unit vectors, so a positive J favours parallel spins.", "The response is on a k-mesh of 36 points, with 492 empty bands and a smearing of 0.05 eV.", "The Curie–Weiss temperature is much rougher than an ordering temperature, and can have the wrong sign where couplings compete.", "With the same couplings, quantum spins S would have mean-field and Curie–Weiss temperatures (S + 1)/S times as large as these classical ones.", "The model leaves out the spins' dipolar energy, which matters where they order at a few kelvin.", "With a U the couplings and magnons may still be too strong. Classical spins order too low, which can hide that in the temperature.", "The values leave out spin–orbit coupling.", "The remaining notes are on the crystal's structure and ground state.", "r²SCAN puts Eu's filled 4f levels too high, which narrows the gap of a compound of divalent Eu or closes it, and its volume can be 5% too small. It also binds trivalent Eu too weakly, by about 0.6 eV for each Eu atom beyond its usual error, in our test against measurement.", "Beside the open 4f shell of trivalent Ce, Eu or Yb, the gap in r²SCAN usually opens at the 4f levels, and was 4 to 8 times too narrow in our tests on five oxides.", "r²SCAN can choose the wrong magnetic order, or give one to a crystal that really has none."], "caution": "Some of these results are doubtful; see the notes after them.", "values": {"curie_temperature_K": null}, "structure": {"cell": {"a": 4.977, "b": 5.975, "c": 10.971, "beta": 112.97}, "sites": [["Li", "2e", 0, 0.2663, 0.25], ["Eu", "2f", 0.5, 0.8107, 0.25], ["W", "4g", 0.2662, 0.3235, 0.0204], ["O", "4g", 0.1426, 0.3931, 0.5936], ["O", "4g", 0.2206, 0.1393, 0.1379], ["O", "4g", 0.2903, 0.135, 0.8985], ["O", "4g", 0.3559, 0.4185, 0.3867]], "relaxed_in": "r²SCAN", "starting_structure": "a calculated one from the Materials Project"}, "ground_state": {"method": "r²SCAN", "program": "dft", "energy_above_hull_meV_per_atom": 0, "magnetic_order": "ferromagnetic", "kind_of_order_is_decided_in_this_method": false}, "notes_on_the_results": {"notes": ["None of the figures below is given as a value, since its Eu has the moment of the trivalent ion, whose real orbital moment cancels its spin, so that the real crystal may lack the model's spins on Eu.", "In this calculation it is an insulator. Its spins are Eu 6.00 μB, with what they induce around them.", "The chief couplings in meV, each with the first atom's number of such neighbours: Eu–Eu +0.01 (2 at 4.98 Å), −0.02 (2 at 5.93 Å), −0.02 (2 at 6.62 Å), −0.11 (1 at 6.88 Å), −0.06 (1 at 6.88 Å).", "All of one atom's couplings add up to: Eu −0.20 meV. The model fades them out between 7 and 14 Å, and each sum is of the faded ones, though the chief couplings are given whole. Pairs that the crystal's symmetry relates have different couplings in this order, which no Heisenberg model on a rigid lattice would give. One cause may be that the order strains the cell, so that the pairs' lengths differ from those listed by up to 0.11 Å. The couplings are therefore averaged, and then add up to: Eu −0.20 meV.", "Cooled in UppASD, the model ends in another collinear order, 0.22 meV per spin below this order. In that state the Eu–Eu pairs at 5.93 Å that are parallel in this order have a mean cosine of −1.00, and the Eu–Eu pairs at 6.88 Å that are parallel in this order have a mean cosine of −1.00. That is for the averaged couplings. With those that were calculated, a small turn lowers this order's energy markedly, so a canted state or another order may lie lower.", "In a classical Monte Carlo (UppASD) the cooled state orders at 0.57 K, against 0.90 K in mean field. That state isn't the collinear order that was calculated. Couplings from small turns may not hold so far from the calculated order, so they suggest only that turning some spins would lower it. The Curie–Weiss temperature is −0.77 K for these classical spins.", "In our tests this response put near neighbours' couplings up to about 4 meV too far in favour of the order that it started from. With couplings as weak as these, that can decide whether the order is stable, and raise its temperature and its magnons' energies and speeds.", "The remaining notes are on the crystal's structure and ground state.", "The crystal's relaxation moved far from the starting structure.", "Its Eu has a moment of about 6 μB, which marks it as trivalent, or nearly so. The real trivalent ion has no moment in its ground state, since its orbital moment, which is left out here, cancels its spin. r²SCAN also puts its one empty majority-spin 4f level at or just above the Fermi level, which closes any real gap or makes it far too narrow.", "The magnetic order is undecided, since the lowest states are too close to rank with confidence.", "The gap depends on the order: in r²SCAN and on the same k-points, another state, with opposed spins and no net moment, has a gap that is 0.10 eV wider.", "A distortion to a lower symmetry strains the crystal by up to 1.1% and shifts atoms by up to 0.05 Å, which is averaged out in the structure that is given."]}, "run_times": {"this_property": ["r²SCAN+U single point (48 atoms, 24 k-points, spin-polarised, light settings): 10 s on 16 vCPUs (AMD EPYC).", "r²SCAN+U single point with exchange couplings (48 atoms, 36 k-points, spin-polarised): 28 min on 32 vCPUs (Intel Xeon).", "UppASD, classical Heisenberg Monte Carlo temperature scan with the model's ground state (4 spins and 154 couplings per cell, supercells of some thousands of spins): 37 s on 16 vCPUs (AMD EPYC).", "Together these used 15 vCPU-hours."]}}